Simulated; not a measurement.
{"formula": "CuFeP2O7", "space_group": "P1", "property": "band gap", "method": {"name": "HSE06, without phonons or spin–orbit coupling", "program": "dft", "known_error": "In our tests on 44 magnetic insulators of 3d metals, HSE06 missed the measured gap, mostly an edge of absorption, by 0.7 eV on average, and was usually too wide."}, "notes": ["Those differ slightly, which adds to the error of any difference between the runs, and can by itself fail a check.", "Whether the gap is direct is judged in the zone of the magnetic cell, which is twice as large as the crystal's primitive cell and folds its bands.", "HSE06 can hold up moments and open a false gap in a compound that is really a metal, as many with one d electron or a mixed valence are.", "The remaining notes are on the crystal's structure and ground state.", "r²SCAN binds monovalent Cu in oxides too weakly against divalent Cu and the metal, by about 0.1 eV for each Cu atom in our test against measurement. So it makes Cu₂O unstable against CuO and Cu, though the real one is stable.", "r²SCAN+U can choose the wrong magnetic order, or give one to a crystal that really has none.", "With a U, an order of the d orbitals can distort a crystal far more than it really does."], "structure": {"cell": {"a": 4.526, "b": 5.246, "c": 5.406, "alpha": 102.56, "beta": 99.16, "gamma": 100.17}, "sites": [["Cu", "1a", 0, 0, 0], ["Fe", "1a", 0.0027, 0.6259, 0.3877], ["P", "1a", 0.4217, 0.5039, 0.9059], ["P", "1a", 0.6048, 0.0837, 0.4915], ["O", "1a", 0.2282, 0.3736, 0.0716], ["O", "1a", 0.2493, 0.6463, 0.7397], ["O", "1a", 0.2993, 0.9255, 0.317], ["O", "1a", 0.5215, 0.2576, 0.7369], ["O", "1a", 0.7271, 0.6868, 0.0622], ["O", "1a", 0.7797, 0.2564, 0.3498], ["O", "1a", 0.8006, 0.9114, 0.6102]], "relaxed_in": "r²SCAN+U (U = 2.5 eV on Fe)", "starting_structure": "a calculated one from the Open Quantum Materials Database"}, "values": {"band_gap_eV": 0.72, "gap_type": "direct", "least_direct_gap_eV": 0.72, "sizes_of_the_largest_moments_within_atomic_spheres_μB": {"Fe": 3.44, "Cu": 0.76}}, "ground_state": {"method": "r²SCAN+U", "program": "dft", "energy_above_hull_meV_per_atom": 20, "band_gap_eV": 0.14, "magnetic_order": "antiferromagnetic"}, "notes_on_the_results": {"notes": ["The remaining notes are on the crystal's structure and ground state.", "The crystal's relaxation began in space group C2 with 11 atoms in the primitive cell, and didn't keep that symmetry."]}, "run_times": {"this_property": ["HSE06 single point with band energies, 4 runs (22 atoms, 32 k-points, spin-polarised): from 64 s (bands at 7 k-points) to 2.1 min (bands at 15 k-points) on 16 vCPUs (AMD EPYC), summing to 6.6 min.", "PBEsol+U single point, 2 runs (22 atoms, 18 k-points, spin-polarised): 12 to 17 s each on 4 vCPUs (AMD EPYC).", "PBEsol+U search for the lowest filling of the orbitals (22 atoms, 18 k-points, spin-polarised, light settings): 78 s on 4 vCPUs (AMD EPYC).", "HSE06 single point with band energies (22 atoms, 32 k-points, bands at 7 k-points, spin-polarised): 14 min on 16 vCPUs (AMD EPYC).", "Together these used 5.5 vCPU-hours."]}}